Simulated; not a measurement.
{"formula": "SrCuSb", "space_group": "P6_3/mmc", "property": "point defect", "of": {"defect": "Sb vacancy"}, "method": {"name": "r²SCAN+rVV10 supercell at one k-point, searched from several starting structures in PBEsol, corrected for its size, and set against HSE06's band edges", "program": "VASP 6.6.1, with our DFT code for the band edges and the permittivity, and pydefect 0.10.1 for the correction", "known_error": "Seven anion vacancies' levels were 0.6 eV from measured ones on average; formation energies were 0.5 eV off for Schottky and Frenkel pairs, nearly all in halides, and a like calculation of neutral oxygen vacancies was 0.8 eV off; those tests had no host whose gap r²SCAN closes."}, "caution": "Some of these results are doubtful; see the notes after them.", "values": {"host_band_gap_eV": 0.4, "stable_charges": [1, 0], "further_charges_may_be_stable": true, "transition_levels": [{"charges": "+1/0", "above_valence_band_eV": 0.37, "below_conduction_band_eV": 0.03, "kind": "shallow donor"}], "formation_energy_with_fermi_level_at_valence_band_top_eV": {"+2": 3.97, "+1": 3.06, "0": 3.44}, "formation_energy_with_fermi_level_in_mid_gap_eV": 3.27, "growth_for_these_energies": {"favours_the_defect": "most", "chemical_potentials_from_elements_at_0_K_eV": {"Sb": -1.14}, "in_equilibrium_with": ["elemental Cu", "solid Sr₄Sb₃ from OQMD"]}, "opposite_growth": {"chemical_potentials_from_elements_at_0_K_eV": {"Sb": 0.0}, "in_equilibrium_with": ["elemental Sb"], "adds_to_formation_energy_eV": 1.14}}, "structure": {"cell": {"a": 4.494, "c": 8.806}, "sites": [["Sr", "2a", 0, 0, 0], ["Cu", "2c", "1/3", "2/3", 0.25], ["Sb", "2d", "1/3", "2/3", 0.75]], "relaxed_in": "r²SCAN+rVV10", "starting_structure": "a calculated one from the Materials Project"}, "ground_state": {"method": "r²SCAN+rVV10", "program": "our DFT code", "energy_above_hull_meV_per_atom": 0, "magnetic_order": "none"}, "notes_on_the_results": {"notes": ["Charges from +3 to +1 were calculated, in a supercell of 48 atoms whose images lie 11.8 Å apart. There, at one mean-value k-point, away from Γ, VASP relaxed seven defect structures with PBEsol, and then, with r²SCAN+rVV10, the best at each charge that the defect held. A relaxation stops, often at its first step in the second functional, once it is predicted to gain under 4 meV more in the first or 8 meV in the second, and that gain is counted. One that runs out of steps may have up to 50 meV left. The size correction (after Kumagai and Oba) uses a static permittivity of 16.2 to 18.4 by axis. That permittivity may not be converged.", "Aligned by the mean electrostatic potential, HSE06's valence-band top lies 0.24 eV below r²SCAN+rVV10's, and its conduction-band bottom 0.13 eV above r²SCAN+rVV10's, whose gap is 0.03 eV with the supercell's settings. Since its bands meet or nearly do, r²SCAN+rVV10's edges needn't be the same states as HSE06's, so whatever rests on them is rough. Spin–orbit coupling is left out, and may narrow that gap by up to a few tenths of an eV. Unless it is said below, a deep level stays put while those edges move, so its depth changes by that edge's shift.", "The level (+1/0) is shallow: no supercell had that charge, and a hydrogen-like model with a calculated band mass of 0.75 free-electron masses binds it by roughly 0.033 eV.", "At a charge of +1, its 3 nearest Cu (at first 2.59 Å away) move about 0.1 Å outwards.", "No run was made at a charge of 0, so a deeper state there isn't ruled out. No run was made at a negative charge, since the search stops where PBEsol shows no level of the defect's own for more electrons, so such a state isn't ruled out.", "With the Fermi level at the valence-band top, the formation energy is 5.20 eV at a charge of +3. By these runs that charge is never stable, and in a larger cell the defect may not keep it.", "At a charge of +2, where it isn't stable, the last carriers may be the band's own, which only so small a cell holds near the defect.", "The remaining notes are on the crystal's structure and ground state.", "In r²SCAN+rVV10, a gap as narrow as this crystal's is often half the real one, or less.", "Spin–orbit coupling takes the ground state's density of states at the Fermi level from 0.00 to 0.09 per eV per atom."]}, "run_times": {"this_property": ["Our DFT code, r²SCAN single point, 2 runs (6 atoms): 6 s (75 k-points) and 8 s (405 k-points) on 4 vCPUs (AMD EPYC).", "Our DFT code, r²SCAN single point with band energies, 4 runs (6 atoms, 196 k-points): from 8 s (bands at 12 k-points) to 12 s (bands at 77 k-points) on 4 vCPUs (AMD EPYC), summing to 36 s.", "Our DFT code, HSE06 single point with band energies, 2 runs (6 atoms, 108 k-points): 23 s (bands at 1 k-point) and 45 s (bands at 3 k-points) on 16 vCPUs (AMD EPYC).", "Our DFT code, r²SCAN DFPT Γ-point phonons, permittivity and Born charges with their ground state (6 atoms, 405 k-points, 1,372-point k-mesh for the density and further k-points of its own for the field's response): 2.2 min on 16 vCPUs (AMD EPYC).", "pydefect, finite-size charge corrections, 10 runs: 2 to 4 s each on 4 vCPUs, summing to 27 s.", "Its runs, timed or not, include those on the perfect crystal, and any on an element, but not those behind its hull of competing phases."]}}